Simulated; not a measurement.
{"formula": "Cu(HSeO3)2", "space_group": "P2_1/c", "property": "band gap and magnetic moments under pressure", "method": {"name": "r²SCAN, from cells of slightly less and more volume with the shape and atoms relaxed, at 0 K", "program": "dft", "known_error": "In our tests of r²SCAN on nine mostly stiff crystals without moments, the gap's dE/d ln V was on average 1.0 eV from the measured one and its dE/dP 7 meV per GPa, though a soft crystal's error per GPa can be many times that, and those tests say nothing of a magnet's slopes."}, "notes": ["The remaining notes are on the crystal's structure and ground state.", "r²SCAN can choose the wrong magnetic order, or give one to a crystal that really has none."], "caution": "Some of these results are doubtful; see the notes after them.", "values": {"gap_slope_with_pressure_meV_per_GPa": null, "gap_slope_with_log_volume_eV": null, "least_direct_gap_slope_with_log_volume_eV": null, "log_moment_slope_with_log_volume": 0.0, "hydrostatic_bulk_modulus_GPa": null}, "structure": {"cell": {"a": 5.855, "b": 7.327, "c": 8.584, "beta": 131.21}, "sites": [["Cu", "2a", 0, 0, 0], ["H", "4e", 0.0722, 0.0961, 0.6662], ["Se", "4e", 0.3628, 0.6669, 0.2857], ["O", "4e", 0.0809, 0.7375, 0.0375], ["O", "4e", 0.1657, 0.0167, 0.7898], ["O", "4e", 0.4205, 0.0498, 0.2433]], "relaxed_in": "r²SCAN", "starting_structure": "a calculated one from the Materials Project"}, "ground_state": {"method": "r²SCAN", "program": "dft", "energy_above_hull_meV_per_atom": 0, "band_gap_eV": 1.91, "magnetic_order": "antiferromagnetic"}, "notes_on_the_results": {"notes": ["With 2% less and more volume (steps of 0.02 in ln V), and the shape and atoms relaxed, in the same magnetic order, the pressure changes by +0.61 and −0.50 GPa, which is a bulk modulus of 27.8 GPa. Each 1% of volume changes a by 0.49%, b by 0.09% and c by 0.84%, and the angles too. Since layers, chains and molecules are too easily squeezed without dispersion forces, that modulus can't be trusted, and nor can a slope per GPa, so neither counts as a result.", "The r²SCAN gap changes by −7 meV when squeezed and by −1 meV when stretched. Those make no single slope. The squeezed side alone gives a dE/d ln V of 0.37 eV and the stretched side −0.06, and neither counts as a result.", "The least direct gap changes by −8 meV when squeezed and by −1 meV when stretched. Those make no single slope. The squeezed side alone gives a dE/d ln V of 0.39 eV and the stretched side −0.05, and neither counts as a result.", "The integral of the spin density's size, which is 0.10 μB per atom, changes by 0.00% when squeezed and by +0.01% when stretched, so d ln m/d ln V is 0.00.", "The remaining notes are on the crystal's structure and ground state.", "Without a U, the gap in r²SCAN of a compound with moments on an open d shell can be several times too narrow."]}, "run_times": {"this_property": ["r²SCAN relaxation in a fixed cell, 9 runs (44 atoms, 80 k-points, spin-polarised): from 56 s (3 steps) to 2.0 min (6 steps) on 16 vCPUs (AMD EPYC), summing to 14 min.", "r²SCAN single point with band energies, 3 runs (44 atoms, 80 k-points, bands at 39 k-points, spin-polarised): 50 to 70 s each on 16 vCPUs (AMD EPYC), summing to 3.0 min.", "Together these used 4.5 vCPU-hours."]}}